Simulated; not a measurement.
{"formula": "SrCa7Co6Fe2O24", "space_group": "Amm2", "property": "orbital make-up of the electronic states", "method": {"name": "r²SCAN+U (U = 2.3 eV on Co and 2.5 eV on Fe), with Löwdin's projections of the states", "program": "our DFT code", "known_error": "In our tests on eleven compounds of Cr to Ni, VASP's U, which acts on other orbitals than our DFT code's, gave the d states 1 to 9 points more of the valence edge, in one made the lowest empty state another band's, and moved the d states' centre up by up to 0.4 eV and the anion's p down by up to 0.6 in the five where those were compared, while another choice of orbitals often changes a share by 10 to 60% of itself."}, "notes": ["Our DFT code projects the states on free atoms' orbitals, made orthogonal by Löwdin's method, and our own script averages over energy, so counts and shares are approximate.", "A shell's centre is the mean energy of the middle 80% of its filled states, over all its element's atoms, and its marks are the means around their 10% and 90% points. Its count includes its share of the bonds, so a formally empty shell has one too.", "What a shell has below the lowest energy that is counted, as in the 2s bands of N, O and F, is left out, so its count can be short.", "Energies are from the Fermi level, and states are counted down to −12 eV. A shell may have gaps between its marks, so its centre is a mean and needn't be a level. Weight in a distant band can pull a mark far out, and the centre too.", "The U lowers the filled states of the shell that it acts on and raises the empty ones, so these figures depend on its size.", "Densities of states are of both spins, and are converged to about 5%, except beside narrow peaks and in dips. Those at the Fermi level are averaged over about 0.1 eV, so beside a steep edge they take in its tail.", "The rest of the states lies in shells that aren't named, such as most elements' outer s, or in no orbital, as between the atoms. Most metals' empty p shells aren't projected on, so their neighbours' counts and shares take in part of that weight.", "The empty d shells of Sr and Ca are projected on for the shares, and not for the counts.", "The d shells of Sr and Ca are wide enough to take in part of the neighbours' states, so their weight at the Fermi level can be too high.", "The remaining notes are on the crystal's structure and ground state.", "r²SCAN+U can choose the wrong magnetic order, or give one to a crystal that really has none."], "caution": "The crystal's structure or ground state is in some doubt; see the notes after the results.", "structure": {"cell": {"a": 7.472, "b": 10.606, "c": 10.806}, "sites": [["Sr", "2a", 0, 0, -0.0032], ["Ca", "2a", 0, 0, 0.4987], ["Ca", "2b", 0.5, 0, -0.0016], ["Ca", "2b", 0.5, 0, 0.4962], ["Ca", "4d", 0, 0.2476, 0.2416], ["Ca", "4e", 0.5, 0.2445, 0.2534], ["Co", "4c", 0.2518, 0, 0.7469], ["Co", "8f", 0.2512, 0.2487, 0.4979], ["Fe", "4c", 0.2507, 0, 0.2493], ["O", "2a", 0, 0, 0.2847], ["O", "2a", 0, 0, 0.7682], ["O", "2b", 0.5, 0, 0.2117], ["O", "2b", 0.5, 0, 0.7172], ["O", "4d", 0, 0.2467, 0.4554], ["O", "4e", 0.5, 0.2505, 0.5399], ["O", "8f", 0.2941, 0.1217, 0.3718], ["O", "8f", 0.2115, 0.1293, 0.6133], ["O", "8f", 0.2882, 0.1294, 0.8823], ["O", "8f", 0.2145, 0.1259, 0.1305]], "relaxed_in": "r²SCAN+U (U = 2.3 eV on Co and 2.5 eV on Fe)", "starting_structure": "a calculated one from the Materials Project"}, "values": {"filled_shells": {"Co 3d": {"electrons_per_atom": 6.8, "centre_eV": -5.1, "lower_mark_eV": -7.1, "upper_mark_eV": -1.6}, "Fe 3d": {"electrons_per_atom": 5.6, "centre_eV": -5.87, "lower_mark_eV": -7.3, "upper_mark_eV": -2.2}, "O 2p": {"electrons_per_atom": 5.1, "centre_eV": -2.67, "lower_mark_eV": -5.8, "upper_mark_eV": -0.8}}, "states_at_the_fermi_level_per_eV_per_atom": 0.097, "mean_states_per_eV_per_atom_in_ranges_from_the_fermi_level": {"−1.5 to 0 eV": 0.73, "−0.3 to 0 eV": 0.11, "0 to 0.3 eV": 0.1, "0 to 1.5 eV": 0.28}, "shares_at_the_fermi_level_percent": {"O 2p": 71, "Co 3d": 20, "Fe 3d": 4, "Ca 3d": 1, "the rest": 4}, "states_at_the_fermi_level_per_eV_per_atom_of_its_element": {"Sr 4d": 0.004, "Ca 3d": 0.005, "Co 3d": 0.13, "Fe 3d": 0.077, "O 2p": 0.11}}, "ground_state": {"method": "r²SCAN+U", "program": "our DFT code", "energy_above_hull_meV_per_atom": 94, "magnetic_order": "ferrimagnetic", "kind_of_order_is_decided_in_this_method": false}, "notes_on_the_results": {"notes": ["Within 1.5 eV of the Fermi level the density of states, per eV and atom and averaged over about 0.1 eV, is highest (1.14) at −0.85 eV. It stays above half of that from −2.68 to −0.53 eV, which reaches beyond those 1.5 eV. Within 1.5 eV of the Fermi level it is lowest (0.090) at +0.30 eV.", "The remaining notes are on the crystal's structure and ground state.", "The crystal's relaxation moved far from the starting structure.", "In its magnetic order, a distortion shifts atoms by up to 0.02 Å, which is averaged out in the structure that is given.", "The electrons with a U may settle in several states, and this is the lowest that a search found in this cell.", "The crystal comes out as a metal with its U, which suits insulators: a U favours moments, and an order of charges or orbitals that would open a gap can be missed."]}, "run_times": {"this_property": ["Our DFT code, r²SCAN+U single point with density of states, 2 runs (40 atoms, 5×5×5 k-mesh, 9×9×9 k-mesh for the density of states, spin-polarised): 36 to 38 min each on 16 vCPUs (Intel Xeon).", "Of these, the runs added for the analysis of the shells (methods run: r²SCAN+U) used 9.5 vCPU-hours.", "Of these, the runs added for the analysis of the Fermi level (methods run: r²SCAN+U) used 10 vCPU-hours.", "A calculation may also rest on runs that weren't added for it."]}}